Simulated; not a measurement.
{"formula": "Rb2RhCl2F4", "space_group": "I4/mmm", "property": "magnetocrystalline anisotropy and orbital moments", "method": {"name": "r²SCAN with spin–orbit coupling", "program": "dft", "known_error": "Our tests hardly cover such a crystal, and so don't give its error."}, "notes": ["These values belong to the calculated collinear order, which may well not be the real one, and another order would have others.", "With 4d and 5d ions we have set three insulators against measurements, whose sizes are uncertain by a factor of two or three. For SrRu₂O₆ and NaOsO₃ r²SCAN gave the measured easy axis, but a smaller size, by up to about five times, or fifteen with canting left out. For (NH₄)₂ReF₆, with rubidium standing in for its ammonium, it gave about twice the size that a powder's susceptibility suggests, and the other sign.", "The finest k-mesh has 343 points, with a smearing of 0.05 eV.", "The anisotropy is for 0 K, and includes the dipolar energy.", "The remaining notes are on the crystal's structure and ground state.", "r²SCAN can choose the wrong magnetic order, or give one to a crystal that really has none."], "caution": "Some of these results are doubtful; see the notes after them.", "values": {"spin_magnetisation_T": 0.06}, "structure": {"cell": {"a": 6.669, "c": 8.405}, "sites": [["Rb", "4d", 0, 0.5, 0.25], ["Rh", "2a", 0, 0, 0], ["Cl", "4e", 0, 0, 0.2775], ["F", "8h", 0.2026, 0.2026, 0]], "relaxed_in": "r²SCAN", "starting_structure": "a calculated one from the Alexandria database"}, "ground_state": {"method": "r²SCAN", "program": "dft", "energy_above_hull_meV_per_atom": 18, "magnetic_order": "ferromagnetic", "kind_of_order_is_decided_in_this_method": false}, "notes_on_the_results": {"notes": ["These values may be far off, even in sign, since it is an insulator whose Rh has 3 of one spin's d orbitals, and 2 of the other's, over 80% full.", "The anisotropy is from self-consistent runs with spin–orbit coupling, since second variation fails for it. In r²SCAN, without the coupling, the spin moments within atomic spheres are Rh 0.60, F 0.06 μB. Without spin–orbit coupling, and on a rough k-mesh, the gap is about 0.5 eV. With the coupling, the narrowest in the self-consistent runs is 0.38 eV.", "The spins come out lying in the plane at right angles to c. Along c they cost 2.30 meV per magnetic atom more, so K = −1.98 MJ/m³.", "No orbital moments are given, since they come from second variation, which fails for this crystal.", "The anisotropy field 2|K|/M would be 79.6 T, but no field, magnetic hardness or energy product is given as a value where μ₀M is under 0.2 T.", "The remaining notes are on the crystal's structure and ground state.", "The magnetic order is undecided, since the lowest states are too close to rank with confidence.", "The gap depends on the order: in r²SCAN and on the same k-points, another state, with opposed spins and no net moment, has a gap that is 0.07 eV wider.", "Without a U, the gap in r²SCAN of a compound with moments on an open d shell can be several times too narrow.", "The ground state leaves out spin–orbit coupling, which is strong on Rh, and can change or remove the moments, and with them the order and any gap."]}, "run_times": {"this_property": ["r²SCAN single point with force-theorem magnetic anisotropy, stopped by an error (9 atoms, 5×5×5 k-mesh, spin-polarised): 19 s on 16 vCPUs (Intel Xeon).", "r²SCAN single point (9 atoms, 5×5×5 k-mesh, spin-polarised): 39 s on 4 vCPUs (Intel Xeon).", "pymatgen, Ewald sums of magnetic dipoles: 1 s on 4 vCPUs (AMD EPYC).", "r²SCAN+SOC single point, 3 runs (9 atoms, 5×5×5 k-mesh): 73 s to 1.9 min each on 4 vCPUs (Intel Xeon), summing to 5.0 min.", "r²SCAN+SOC single point, 3 runs (9 atoms, 7×7×7 k-mesh): 37 to 86 s each on 16 vCPUs (Intel Xeon), summing to 3.0 min.", "Together these used 77 vCPU-minutes."]}}